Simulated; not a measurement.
{"material": "amorphous Zr₆₄Ti₃₆ oxide", "nominal_atomic_percent": {"O": 66.67, "Ti": 12.0, "Zr": 21.33}, "how_its_cells_were_made": "The learned potential PET-MAD-S 1.6 cooled 6 melts of about 100 atoms (starting temperature 3500 to 4100 K) at 78 to 250 K/ps, with its pressure corrected to DFT's, to 45% of their starting temperature, and then to 300 K in a few ps. VASP, in r²SCAN+rVV10 without spin, then relaxed each glass's atoms and volume at 0 K. Springs kept the hot anions from pairing. So fast a quench leaves more disorder than a real glass has, and the composition may really crystallise or unmix.", "cell": "Number 5 of 6. One cell's values scatter about the glass's.", "atoms_in_the_cell": {"O": 66, "Ti": 12, "Zr": 21}, "structure": {"method": "A learned potential's quench, last relaxed in r²SCAN+rVV10 by our DFT code.", "cubic_cell_side_angstrom": 10.559, "positions_angstrom": {"O": [[6.05, 10.26, 2.47], [9.46, 9.17, 5.08], [5.63, 0.06, 7.22], [6.47, 6.8, 6.13], [9.82, 9.81, 9.99], [1.58, 7.87, 2.53], [8.96, 6.59, 6.68], [0.58, 1.7, 0.19], [2.7, 8.74, 8.71], [5.85, 6.17, 9.32], [0.27, 8.86, 7.69], [2.78, 7.05, 0.41], [8.65, 6.14, 9.35], [6.92, 4.83, 7.63], [9.58, 6.78, 1.61], [9.42, 3.15, 9.49], [1.35, 7.17, 5.08], [9.8, 1.46, 5.75], [7.85, 8.93, 1.36], [3.64, 1.74, 3.01], [10.52, 4.73, 2.4], [8.55, 1.4, 0.53], [5.53, 8.27, 7.97], [3.56, 4.93, 9.47], [9.34, 6.87, 4.13], [2.14, 10.25, 2.98], [8.25, 4.17, 1.5], [6.89, 6.21, 2.05], [1.7, 3.55, 8.34], [4.47, 4.13, 7.15], [2.28, 5.58, 3.06], [3.6, 8.46, 5.56], [0.32, 1.02, 8.03], [9.4, 2.09, 2.9], [9.93, 10.0, 2.54], [6.31, 0.07, 10.02], [6.85, 2.84, 6.06], [7.66, 8.33, 9.1], [1.96, 3.29, 1.59], [0.71, 4.79, 10.41], [4.83, 0.3, 4.94], [1.94, 4.4, 5.77], [1.33, 9.93, 5.54], [4.04, 0.2, 0.96], [3.43, 6.61, 7.46], [0.43, 7.52, 10.2], [1.74, 9.91, 0.43], [4.66, 3.07, 4.85], [4.2, 5.67, 4.77], [7.68, 9.12, 6.66], [10.07, 3.94, 6.86], [6.16, 2.26, 1.91], [7.02, 4.39, 3.84], [7.32, 1.15, 4.01], [9.41, 4.41, 4.46], [5.5, 2.37, 8.64], [5.0, 8.25, 0.5], [4.23, 7.95, 3.02], [8.33, 0.52, 8.24], [6.73, 8.38, 4.25], [5.92, 3.82, 0.03], [2.97, 1.54, 6.65], [1.63, 2.24, 4.54], [3.34, 2.21, 10.29], [4.56, 4.37, 2.35], [0.98, 6.08, 7.55]], "Ti": [[7.11, 6.78, 8.03], [8.2, 7.78, 5.32], [6.82, 9.9, 8.5], [5.54, 1.15, 3.33], [0.94, 9.13, 9.55], [8.79, 5.42, 2.79], [3.11, 6.9, 4.08], [2.69, 4.94, 7.38], [2.34, 3.72, 10.15], [5.58, 4.3, 8.81], [6.23, 4.32, 1.85], [9.63, 1.27, 9.51]], "Zr": [[0.49, 9.05, 3.77], [9.61, 10.26, 6.81], [8.47, 2.65, 4.78], [10.47, 5.67, 5.62], [3.07, 3.74, 3.67], [1.99, 8.1, 6.88], [6.22, 8.09, 2.19], [2.78, 0.59, 4.73], [2.3, 1.2, 1.35], [3.21, 8.83, 1.43], [5.95, 4.72, 5.57], [5.0, 1.93, 6.67], [1.02, 6.23, 1.41], [8.23, 0.38, 2.2], [10.05, 4.9, 8.7], [4.11, 7.23, 9.41], [8.98, 7.93, 0.0], [5.34, 1.67, 0.07], [5.53, 8.93, 5.96], [9.99, 3.1, 1.25], [0.98, 2.43, 6.58]]}}, "density": {"method": "The volume that VASP's r²SCAN+rVV10 gave after the learned potential's quench.", "known_error": "It was 4% from the measured density (root mean square) in 45 oxide glasses and dense films.", "g_per_cm3": 5.0}, "thermal_conductivity": {"method": "Calculated by the harmonic theory of Allen and Feldman, in r²SCAN+rVV10 without spin, by our plane-wave PAW DFT code. That relaxed the cell's atoms again at its volume, to 0.003 eV/Å, and found its force constants by perturbation theory, at 500 eV and Γ. They were interpolated to 4×4×4 wavevectors, with the long-ranged forces of the Born charges. A mode's diffusivity sums its couplings to the others by the heat flux, and we gave that sum's delta function a Gaussian's standard deviation of 1.2 meV, which is four spacings of the lower half of the modes. The modes have Bose–Einstein statistics, and the structure is frozen at every temperature. Anharmonicity, the long free paths of sound waves, any electrons' heat and a film's interfaces are left out.", "known_error": "It usually reads low, and it failed its check on films. For about 55 bulk oxide glasses at room temperature, it gave a median 0.8 of the measured value, and 0.65 to 1.1 for eight in ten. About a quarter of those were measured as diffusivities, which we multiplied by our own heat capacities. For 19 oxide and nitride films the median was 0.8 too, but that range was 0.5 to 1.6, and it predicted the changes between one laboratory's films no better than assuming none. In–Zn and In–Ga–Zn oxides read 0.45 to 0.75, and no oxide of Hf or Zr could be checked. Other temperatures are nearly unchecked, and the cold values can be much lower still, as Si₃N₄'s was at 100 K.", "at_300_k_w_per_m_k": 1.09, "along_x_y_and_z_at_300_k_w_per_m_k": [1.05, 1.12, 1.11], "by_temperature_w_per_m_k": {"100 K": 0.499, "150 K": 0.728, "200 K": 0.894, "250 K": 1.01, "300 K": 1.09, "400 K": 1.19, "500 K": 1.25, "600 K": 1.28}}, "dielectric_response": {"method": "Perturbation theory in r²SCAN+rVV10 by our DFT code, on a shifted 2×2×2 mesh, with the ions' part from the harmonic modes at Γ. One soft mode can dominate that part in a cell.", "known_error": "These weren't themselves checked against measurements. In 356 oxide cells both constants were a median 2% above those of a method in VASP, whose static constant erred by about 25% against measured oxides. That one was 1.6 to 1.8 times too high for five of nine films with much La or Zr, and only 0.4 to 0.6 of the four highest measured constants, those of Nb₂O₅, SrTa₂O₆, LaLuO₃ and a bismuth borate.", "electronic_dielectric_constant": 5.08, "static_dielectric_constant": 26.1, "mean_born_charges_e": {"O": -2.62, "Ti": 5.07, "Zr": 5.34}}, "notes_on_the_results": {"remarks": ["1 of the 6 melts showed Bragg peaks at first, and ended amorphous only when cooled again, faster."]}, "run_times": ["r²SCAN+rVV10 relaxation, perturbation theory with a field and Allen–Feldman sums in our DFT code (99 atoms): 499 s on 16 vCPUs (AMD EPYC)."]}